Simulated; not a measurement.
{"formula": "Sr3Zr2Nb2O12", "space_group": "R-3m", "property": "relaxed structure and formation energy", "method": {"name": "r²SCAN", "program": "dft", "known_error": "On oxides and halides in our tests, it missed measured formation enthalpies by 0.07 eV per atom and volumes by 1% on average. Its competing phases and elements may have used any of our builds. Put on one zero, their energies agreed within 0.13 meV per atom in nine of ten, but about one magnetic run in fifty ended in another state."}, "notes": ["A learned potential took the relaxation's first steps, and DFT finished it. No distortion of lower symmetry was looked for, except any that an order of spins or orbitals brings, so the crystal may be unstable against one.", "The hull is built from a list of measured and predicted phases of these elements, in the same method. Most of those were relaxed by a learned potential and then loosely by DFT, which in a few left the potential's cell as it was.", "In our tests the cohesive energies of 22 transition metals missed by 0.4 eV per atom on average, and a compound carries its elements' errors in proportion.", "A label such as Sr1 counts that element's sites, in the structure's order.", "Our list of phases has no other structure of this formula, so none was compared.", "The relaxed crystal is itself among the listed phases, one from the Materials Project.", "The gap in r²SCAN is typically 20 to 30% too narrow, by our tests."], "structure": {"cell": {"a": 5.764, "c": 27.771}, "sites": [["Sr", "3a", 0, 0, 0], ["Sr", "6c", 0, 0, 0.2494], ["Zr", "6c", 0, 0, 0.3779], ["Nb", "6c", 0, 0, 0.1269], ["O", "9d", 0.5, 0, 0.5], ["O", "9e", 0.5, 0, 0], ["O", "18h", 0.1554, 0.8446, 0.0829]], "relaxed_in": "r²SCAN", "before_relaxation": {"source": "a calculated one from the Materials Project", "space_group": "R-3m", "cell": {"a": 5.843, "c": 28.21}, "sites": [["Sr", "3a", 0, 0, 0], ["Sr", "6c", 0, 0, 0.2487], ["Zr", "6c", 0, 0, 0.3777], ["Nb", "6c", 0, 0, 0.1269], ["O", "9d", 0.5, 0, 0.5], ["O", "9e", 0.5, 0, 0], ["O", "18h", 0.1567, 0.8433, 0.0832]]}}, "values": {"formation_energy_eV_per_atom": -3.327, "energy_above_hull_meV_per_atom": 65, "cohesive_energy_eV_per_atom": 6.68, "band_gap_eV": 2.68, "gap_is_direct": true, "least_direct_gap_eV": 2.68, "density_g_per_cm3": 5.13, "volume_Å3_per_atom": 14.02, "magnetic_order": "none", "dimensions_of_bonding": 3, "is_polar": false, "nearest_neighbours_Å": {"Nb–O": 1.97, "Zr–O": 2.07, "Sr–O": 2.78}, "neighbours": {"Sr1": "12 O (6 at 2.78 and 6 at 2.88 Å) [SrO₁₂ cuboctahedron]", "Sr2": "12 O (3 at 2.84, 3 at 2.86 and 6 at 2.88 Å) [SrO₁₂ cuboctahedron]", "Zr": "6 O at 2.07 Å [ZrO₆ octahedron, angles 88 to 96°]", "Nb": "6 O (3 at 1.97 and 3 at 2.00 Å) [NbO₆ octahedron, angles 86 to 92°]", "O1": "2 Nb at 2.00 Å (180° apart) and 2 Sr at 2.84 Å", "O2": "2 Zr at 2.07 Å (180° apart) and 4 Sr (2 at 2.86 and 2 at 2.88 Å)", "O3": "1 Nb at 1.97 Å, 1 Zr at 2.07 Å (Nb–O–Zr 173°) and 3 Sr (1 at 2.78 and 2 at 2.88 Å)"}, "shortest_distances_of_other_pairs_Å": {"Sr–Nb": 3.4, "Sr–Zr": 3.5, "Nb–Nb": 4.0}, "lowest_mixture_of_other_formulas": [{"formula": "Sr5Nb4O15", "space_group": "P-3c1", "share_of_atoms": 0.541, "formation_energy_eV_per_atom": -3.215, "structure_is_from": "the Materials Project"}, {"formula": "Sr2Zr7O16", "space_group": "R-3", "share_of_atoms": 0.376, "formation_energy_eV_per_atom": -3.688, "structure_is_from": "the Materials Project"}, {"formula": "Sr2Nb2O7", "space_group": "Cmc2_1", "share_of_atoms": 0.083, "formation_energy_eV_per_atom": -3.201, "structure_is_from": "the Materials Project"}], "energy_above_that_mixture_meV_per_atom": 65}, "notes_on_the_results": {"notes": ["Through its 12 O, Sr1 shares faces with 6 Sr, 6 Zr and 2 Nb, and corners with 6 Sr. Through its 12 O, Sr2 shares faces with 3 Sr, 4 Zr and 4 Nb, and corners with 12 Sr. Through its 6 O, Zr shares faces with 7 Sr, and corners with 3 Zr (Zr–O–Zr 180°) and 3 Nb. Through its 6 O, Nb shares faces with 5 Sr, and corners with 3 Zr and 3 Nb (Nb–O–Nb 180°).", "The formation energy is relative to fcc Sr (ferromagnetic in r²SCAN, unlike the real metal; the moments lower that metal by about 8 meV per Sr atom), ω-Zr (lower in r²SCAN than its usual form), bcc Nb and O₂ molecules.", "No moments survive from a start with parallel spins.", "The band gap is direct, at Γ."]}, "run_times": {"relaxation_and_ground_state": ["The learned potential PET-MAD, first guess at the structure, which DFT may not use (19 atoms): 14 s on 4 vCPUs (AMD EPYC).", "r²SCAN single point, 2 runs (19 atoms): 13 s (32 k-points, spin-polarised) and 15 s (196 k-points) on 4 vCPUs (AMD EPYC).", "r²SCAN relaxation (19 atoms, 32 k-points, 6 steps): 15 s on 4 vCPUs (AMD EPYC).", "r²SCAN single point with band energies, 2 runs (19 atoms, 32 k-points): 8 s (bands at 3 k-points) and 18 s (bands at 39 k-points) on 4 vCPUs (AMD EPYC).", "Together these used 5.5 vCPU-minutes."]}}